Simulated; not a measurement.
{"formula": "Sc3NiC4", "space_group": "Immm", "property": "orbital make-up of the electronic states", "method": {"name": "r²SCAN, with Löwdin's projections of the states", "program": "our DFT code", "known_error": "In our tests on 61 crystals, our DFT code and VASP agreed within 0.05 eV on a centre and 1 point on a share nine times in ten, but another choice of orbitals often changes a share by 10 to 60% of itself, and typically moves a centre by 0.1 eV, or by 0.3 for an early metal's d and 0.7 for a metal's p."}, "notes": ["Our DFT code projects the states on free atoms' orbitals, made orthogonal by Löwdin's method, and our own script averages over energy, so counts and shares are approximate.", "A shell's centre is the mean energy of the middle 80% of its filled states, over all its element's atoms, and its marks are the means around their 10% and 90% points. Its count includes its share of the bonds, so a formally empty shell has one too.", "Energies are from the Fermi level, and states are counted down to −12 eV, or −17 for Sc 3d and C 2p. A shell may have gaps between its marks, so its centre is a mean and needn't be a level. Weight in a distant band can pull a mark far out, and the centre too.", "Densities of states are of both spins, and are converged to about 5%, except beside narrow peaks and in dips. Those at the Fermi level are averaged over about 0.1 eV, so beside a steep edge they take in its tail.", "The rest of the states lies in shells that aren't named, such as most elements' outer s, or in no orbital, as between the atoms. Most metals' empty p shells aren't projected on, so their neighbours' counts and shares take in part of that weight.", "The d shell of Sc is wide enough to take in part of the neighbours' states, so its weight in the filled states and at the Fermi level can be too high."], "values": {"filled_shells": {"Sc 3d": {"electrons_per_atom": 1.8, "centre_eV": -3.06, "lower_mark_eV": -9.1, "upper_mark_eV": -0.5}, "Ni 3d": {"electrons_per_atom": 8.6, "centre_eV": -2.75, "lower_mark_eV": -4.8, "upper_mark_eV": -1.4}, "C 2p": {"electrons_per_atom": 3.4, "centre_eV": -4.47, "lower_mark_eV": -9.1, "upper_mark_eV": -1.2}}, "states_at_the_fermi_level_per_eV_per_atom": 0.21, "mean_states_per_eV_per_atom_in_ranges_from_the_fermi_level": {"−1.5 to 0 eV": 0.4, "−0.3 to 0 eV": 0.26, "0 to 0.3 eV": 0.23, "0 to 1.5 eV": 0.32}, "shares_at_the_fermi_level_percent": {"Sc 3d": 47, "C 2p": 26, "Ni 3d": 22, "the rest": 5}, "states_at_the_fermi_level_per_eV_per_atom_of_its_element": {"Sc 3d": 0.26, "Ni 3d": 0.37, "C 2p": 0.11}}, "structure": {"cell": {"a": 3.446, "b": 4.352, "c": 11.843}, "sites": [["Sc", "2a", 0, 0, 0], ["Sc", "4j", 0.5, 0, 0.3126], ["Ni", "2c", 0.5, 0.5, 0], ["C", "8l", 0, 0.3329, 0.3759]], "relaxed_in": "r²SCAN", "starting_structure": "a calculated one from the Materials Project"}, "ground_state": {"method": "r²SCAN", "program": "our DFT code", "energy_above_hull_meV_per_atom": 0, "magnetic_order": "none"}, "notes_on_the_results": {"notes": ["Within 1.5 eV of the Fermi level the density of states, per eV and atom and averaged over about 0.1 eV, is highest (0.55) at +0.60 eV. It stays above half of that from +0.33 to +1.13 eV. Within 1.5 eV of the Fermi level it is lowest (0.21) at −0.05 eV."]}, "run_times": {"this_property": ["Our DFT code, r²SCAN single point with density of states (8 atoms, 11×11×11 k-mesh, 20×20×20 k-mesh for the density of states): 30 s on 16 vCPUs (AMD EPYC)."]}}